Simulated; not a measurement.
{"formula": "BaLaCuSeS2", "space_group": "Cmcm", "property": "refractive index and optical absorption", "method": {"name": "r²SCAN+rVV10 by independent particles, moved to HSE06's gap, without excitons, local fields, phonons or spin–orbit coupling", "program": "dft", "known_error": "In our tests on 54 crystals with direct gaps over 1.2 eV, it missed the refractive index measured below the gap by 3% on average, while Abbe numbers were about a quarter too high, and absorption near the edge was often only half the measured."}, "notes": ["r²SCAN+rVV10 misplaces the f levels of La, so the transitions from or to them are unreliable.", "The onsets share the error of HSE06's gap. In our tests on 80 compounds of Cu or Ag, HSE06 missed the measured gap by 0.35 eV on average, and was usually too narrow.", "Coordinates of k are in the reciprocal axes of the conventional cell.", "The remaining notes are on the crystal's structure and ground state.", "r²SCAN+rVV10 puts Cu's and Ag's filled d levels too high, so such a compound's gap is typically 0.6 to 1.1 eV too narrow, and can close."], "structure": {"cell": {"a": 4.173, "b": 13.638, "c": 11.053}, "sites": [["Ba", "4c", 0, 0.2444, 0.25], ["La", "4a", 0, 0, 0], ["Cu", "4c", 0, 0.5321, 0.25], ["Se", "4c", 0, 0.9252, 0.25], ["S", "8f", 0, 0.3683, 0.5791]], "relaxed_in": "r²SCAN+rVV10", "starting_structure": "a calculated one from the Open Quantum Materials Database"}, "values": {"refractive_index_at_long_wavelengths": 2.43, "electronic_permittivity": 5.91, "refractive_index_at_589_nm": 2.6, "refractive_index_at_589_nm_by_polarisation": {"along a": 2.64, "along b": 2.52, "along c": 2.63}, "birefringence_at_long_wavelengths": 0.1, "birefringence_at_589_nm": 0.114, "abbe_number": null, "onset_of_direct_absorption_at_1_per_μm_eV": 2.61, "onset_above_band_gap_eV": 0.45, "onset_of_direct_absorption_at_10_per_μm_eV": 3.74, "direct_absorption_at_589_nm_per_μm": 0, "efficiency_of_an_ideal_solar_cell_0.5_μm_thick_by_direct_absorption_percent": 8.5}, "ground_state": {"method": "r²SCAN+rVV10", "program": "dft", "energy_above_hull_meV_per_atom": 27, "magnetic_order": "none"}, "notes_on_the_results": {"notes": ["Every transition is moved up by 0.66 eV, which makes the least direct gap 2.32 eV, as in HSE06. The band gap in HSE06 is 2.16 eV, and without phonons nothing is absorbed between the two.", "The transition across r²SCAN+rVV10's least direct gap, at the zone-boundary point k = (0, 1, 0), is weak: its Kane energy 2|p|²/m is 0.05 eV, as a mean over polarisations (0.14 along a, 0.00 along b and 0.00 along c). The first transition at that point whose mean Kane energy is 1 eV or more lies 1.23 eV higher.", "Some polarisation reaches 1 per μm at 2.55 eV, and at 2.92 eV all of them do, a spread of 0.37 eV. By axis, it is first reached at 2.72 eV along a, 2.55 eV along b and 2.92 eV along c.", "Up to 9 eV, the mean ε₂, smoothed, has peaks of 9.5 at 4.2 eV, 8.3 at 6.5 eV and 7.9 at 7.9 eV.", "The mean index rises by 0.1793 from 656 to 486 nm, for an Abbe number of 8.9, which doesn't count, since the crystal absorbs at or near those wavelengths.", "Sunlight (AM1.5G) offers 11.3 mA/cm² above the band gap of 2.16 eV, of which a film 500 nm thick on a mirror, with no reflection at its front, absorbs 5.0 by direct transitions. With only the radiative loss of a perfect absorber with that gap, a film's efficiency would be 8.5%."]}, "run_times": {"this_property": ["HSE06 single point with band energies (12 atoms, 48 k-points, bands at 1 k-point): 34 s on 16 vCPUs (AMD EPYC).", "r²SCAN+rVV10 single point with independent-particle optics, 2 runs (12 atoms, 81 k-points): 35 s (1 k-point for the optics, 56 empty bands) and 11 min (91 empty bands) on 4 vCPUs (AMD EPYC).", "Together these used 55 vCPU-minutes."]}}